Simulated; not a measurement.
{"material": "amorphous SiO₂/largely crystalline HfO₂ with an oxide layer of 75% Y and 25% La", "family": "dipole layers between amorphous silica and largely crystalline hafnia", "design": {"dopant": "Y", "codopant": "La", "share": 25}, "added_cations_1e14_per_cm2": {"La": 1.81, "Y": 5.44}, "method": "Learned potentials made this structure. NEP89 quenched the two films, and PET-MAD relaxed them, and then, with every mass set to 25 u, melted the middle of the stack at 5000 K, held it at 3200 K for 4.5 ps, cooled it to 1400 K in 9 ps and then to 100 K, and relaxed it. r²SCAN at 500 eV (PAW, Γ point, dipole correction) then relaxed it for up to 12 steps, towards 0.12 eV/Å. Atoms tagged 0 stayed where the potentials put them, and those tagged 2 moved as one body. The undoped stacks' and crystalline oxides' values were calculated beforehand in the DFT code, with the same PAW files. A threshold shift is the vacuum step of a blank, which is the same stack with a layer of HfO₂, less this stack's.", "check_against_measurements": "This method missed its check: for six elements, differences between mean shifts were 0.32 V off, where 0.25 was allowed and predicting no change gives 0.44. That supports a large change's direction, and not its size. The other quantities are unchecked. Measured with Y alone, in other stacks: −0.14 V for 0.1 nm of its oxide, and −0.22 V for 0.7 nm (Zheng et al., IEEE Transactions on Electron Devices, 2022).", "limits": "There is no silicon channel, gate metal or fixed charge, and the layer was put at the interface by hand. The potentials have no explicit long-range electrostatics. PET-MAD's energies favour large dipoles more than r²SCAN's do, so it probably exaggerates differences between layers. The slab's free faces can set its gap. The melt's height is fixed by an assumed volume for each oxide, which the added thickness mostly repeats.", "note": "This is one small glass. Its step scatters from glass to glass by 0.6 to 1.2 V, depending on the layer, so only the mean of many is a prediction. A state's shares are as the DFT code divides it among the atoms, and another division would give other shares.", "zero_of_the_shifts": "The blank only adds HfO₂ to HfO₂, which should shift nothing, yet its vacuum step lies 0.26 ± 0.05 V from that of the stack with no layer, for an unknown cause. So the zero of these shifts is unsure by about that much, and those from the blank were mostly more negative than the measured ones.", "threshold_shift_of_all_cells_V": {"mean": -0.357, "standard_error": 0.072, "cells": 128, "mean_from_the_stack_with_no_layer": -0.092}, "r2SCAN": {"vacuum_step_hafnia_less_silica_eV": -1.67, "slab_gap_eV": 3.942, "highest_filled_state_shares": {"O": 0.94, "Si": 0.02, "Hf": 0.01, "Y": 0.01, "La": 0.02}, "lowest_empty_state_shares": {"O": 0.4, "Si": 0.0, "Hf": 0.6, "Y": 0.0, "La": 0.0}, "threshold_shift_V": 0.394, "largest_force_left_eV_per_angstrom": 0.11, "dopants": {"La": {"effective_coordination_number": 5.69, "oxygen_bond_angstrom": 2.453, "share_of_its_oxygens_on_Si": 0.55, "share_of_its_oxygens_on_Hf": 0.45}, "Y": {"effective_coordination_number": 5.31, "oxygen_bond_angstrom": 2.284, "share_of_its_oxygens_on_Si": 0.39, "share_of_its_oxygens_on_Hf": 0.64}}, "Si_O_Si_bridges": 41, "oxygens_on_one_Si": 14, "O_O_bonds": 0}, "structure_from_the_learned_potentials": {"cell_angstrom": [10.5, 10.5, 29.0], "elements": "O O O O O O Si O Si Si Si O O O O O Si Si Si O O O O O O Si Si Si O O O Si O O O O Si O O O O Si O O O O Si Si O O Si Si O O Si O O O O O Si Si Si Si O O O Si O O O Si O O Hf O O Hf Hf Hf O O O Hf O O O O Hf O O O Hf O O Hf O O O O Hf O Hf O O Hf O O O O O O Hf Hf Hf O Hf Hf O O O Hf Hf O Hf O O O Hf O Hf O O O O O O O O Hf Hf O O Hf O Y O O Y O O La Y O O Y La O O Y O O Y O", "tags": "01000110010010111010110110011101111010000110111101110000110000011010101022221112112112212212212122211122122221112211111112221112121121212122221111111111111111111111", "positions_angstrom": [[2.609, 7.785, 8.183], [8.287, 6.071, 12.29], [5.663, 5.964, 8.4], [4.306, 8.141, 6.234], [8.296, 1.01, 6.071], [5.865, 6.858, 11.464], [0.512, 8.906, 14.537], [8.242, 5.737, 7.394], [5.286, 4.387, 8.333], [2.657, 4.216, 11.356], [10.488, 8.053, 6.348], [6.395, 3.799, 7.324], [1.47, 4.109, 12.428], [2.153, 3.563, 5.614], [5.429, 3.745, 9.79], [9.602, 10.36, 10.568], [4.705, 6.351, 12.528], [8.825, 5.439, 5.908], [7.444, 7.071, 11.332], [3.838, 4.085, 7.671], [4.866, 1.173, 10.093], [7.997, 0.595, 12.485], [0.274, 1.742, 5.904], [10.382, 2.585, 13.807], [4.036, 10.224, 12.952], [6.728, 1.001, 6.401], [0.624, 3.317, 6.148], [1.313, 6.128, 15.676], [7.857, 6.808, 9.703], [0.652, 10.047, 15.715], [6.477, 1.127, 8.029], [5.776, 0.234, 9.173], [1.009, 5.537, 17.158], [6.963, 10.151, 10.099], [5.413, 5.705, 13.818], [6.797, 8.0, 7.418], [0.605, 3.43, 9.351], [1.538, 8.068, 5.83], [9.853, 0.628, 8.099], [2.889, 5.972, 6.159], [6.051, 10.086, 5.977], [3.15, 8.976, 12.522], [0.745, 1.884, 9.807], [4.785, 4.361, 5.254], [3.279, 7.499, 20.205], [1.905, 4.302, 9.897], [5.018, 2.587, 10.873], [0.162, 0.394, 9.464], [9.567, 6.902, 5.61], [9.811, 4.162, 9.965], [8.138, 10.1, 11.236], [2.038, 8.421, 9.638], [9.976, 4.324, 5.579], [4.895, 9.647, 8.299], [7.15, 6.618, 8.212], [6.222, 2.207, 5.417], [7.996, 8.532, 11.709], [3.685, 5.428, 11.644], [7.487, 4.775, 5.145], [0.604, 3.731, 7.703], [3.409, 4.463, 6.137], [5.507, 8.925, 6.98], [6.265, 3.812, 5.703], [1.181, 3.556, 13.935], [3.853, 7.61, 13.045], [0.049, 7.833, 8.0], [0.309, 7.374, 15.226], [2.859, 7.511, 6.599], [1.38, 9.878, 9.29], [9.984, 9.557, 5.999], [7.56, 2.324, 14.438], [9.77, 0.587, 6.492], [8.801, 3.556, 21.841], [1.808, 8.807, 21.848], [7.052, 10.22, 22.326], [3.552, 1.161, 23.855], [3.633, 4.502, 17.358], [6.675, 9.109, 16.887], [0.139, 3.719, 17.853], [5.303, 2.308, 23.429], [3.871, 4.994, 20.119], [5.26, 10.146, 17.955], [3.557, 8.852, 23.806], [3.406, 2.541, 16.388], [2.003, 7.881, 18.109], [1.805, 6.085, 22.038], [7.054, 6.411, 23.85], [8.142, 4.782, 14.873], [7.053, 4.97, 22.325], [1.804, 3.557, 21.844], [7.677, 7.275, 16.478], [5.306, 3.554, 21.842], [3.553, 10.22, 22.329], [8.819, 4.502, 17.661], [8.803, 8.805, 21.844], [7.532, 3.388, 16.177], [0.055, 6.411, 23.852], [5.302, 0.833, 22.04], [7.054, 1.162, 23.851], [5.102, 8.3, 16.013], [7.825, 6.17, 18.269], [3.525, 2.856, 11.428], [8.802, 2.308, 23.426], [3.555, 3.603, 23.8], [1.092, 7.358, 10.395], [1.806, 7.556, 23.43], [1.804, 0.835, 22.04], [0.053, 1.163, 23.853], [3.555, 6.409, 23.851], [0.076, 9.758, 20.17], [3.706, 0.684, 15.79], [1.841, 0.015, 18.239], [0.054, 10.222, 22.329], [3.554, 4.97, 22.324], [8.684, 8.98, 19.678], [6.811, 7.994, 18.973], [5.414, 0.83, 19.494], [5.22, 4.045, 18.788], [1.443, 2.418, 17.045], [7.18, 10.262, 15.402], [9.254, 2.031, 16.588], [5.304, 7.557, 23.426], [1.804, 2.308, 23.428], [0.053, 8.853, 23.804], [5.216, 7.096, 20.031], [3.517, 10.439, 20.257], [2.577, 3.113, 14.643], [8.804, 0.832, 22.038], [1.996, 9.078, 19.707], [5.302, 8.805, 21.841], [10.483, 0.646, 17.59], [10.476, 2.022, 19.092], [5.304, 6.082, 22.036], [1.337, 4.366, 19.33], [7.051, 8.854, 23.801], [7.055, 10.278, 20.242], [7.054, 3.604, 23.802], [6.616, 5.444, 19.88], [0.051, 3.604, 23.799], [0.053, 4.972, 22.326], [8.804, 7.557, 23.429], [8.804, 6.084, 22.038], [6.373, 4.865, 17.249], [2.631, 5.939, 18.604], [5.458, 2.817, 15.972], [10.155, 6.304, 9.416], [9.521, 9.027, 13.957], [6.422, 2.464, 19.002], [9.051, 0.719, 14.51], [6.081, 2.635, 12.074], [0.735, 4.969, 14.692], [5.491, 1.036, 14.073], [2.025, 2.205, 19.869], [3.05, 8.841, 10.887], [1.728, 8.973, 13.467], [4.88, 6.063, 15.929], [8.223, 3.569, 12.659], [9.272, 7.135, 19.225], [2.783, 6.751, 15.685], [8.616, 6.858, 14.489], [8.872, 9.897, 17.896], [3.912, 2.302, 18.774], [3.188, 9.287, 16.597], [4.608, 6.623, 18.21]]}, "structure_after_r2SCAN": {"cell_angstrom": [10.5, 10.5, 29.0], "elements": "O O O O O O Si O Si Si Si O O O O O Si Si Si O O O O O O Si Si Si O O O Si O O O O Si O O O O Si O O O O Si Si O O Si Si O O Si O O O O O Si Si Si Si O O O Si O O O Si O O Hf O O Hf Hf Hf O O O Hf O O O O Hf O O O Hf O O Hf O O O O Hf O Hf O O Hf O O O O O O Hf Hf Hf O Hf Hf O O O Hf Hf O Hf O O O Hf O Hf O O O O O O O O Hf Hf O O Hf O Y O O Y O O La Y O O Y La O O Y O O Y O", "tags": "01000110010010111010110110011101111010000110111101110000110000011010101022221112112112212212212122211122122221112211111112221112121121212122221111111111111111111111", "positions_angstrom": [[2.609, 7.785, 8.183], [8.488, 6.102, 12.085], [5.663, 5.964, 8.4], [4.306, 8.141, 6.234], [8.296, 1.01, 6.071], [5.995, 6.756, 11.252], [0.743, 9.027, 14.31], [8.242, 5.737, 7.394], [5.286, 4.387, 8.333], [2.642, 4.357, 11.129], [10.488, 8.053, 6.348], [6.395, 3.799, 7.324], [1.527, 4.45, 12.266], [2.153, 3.563, 5.614], [5.469, 3.722, 9.772], [9.642, 10.234, 10.491], [4.77, 6.254, 12.216], [8.825, 5.439, 5.908], [7.546, 7.095, 11.225], [3.838, 4.085, 7.671], [4.789, 1.166, 10.03], [8.073, 0.683, 12.305], [0.274, 1.742, 5.904], [10.398, 2.777, 13.464], [4.387, 10.152, 12.683], [6.728, 1.001, 6.401], [0.624, 3.317, 6.148], [1.499, 6.223, 15.416], [7.964, 6.881, 9.619], [0.706, 10.272, 15.375], [6.477, 1.127, 8.029], [5.755, 0.24, 9.156], [1.23, 5.513, 16.84], [6.962, 10.158, 10.047], [5.367, 5.376, 13.407], [6.797, 8.0, 7.418], [0.509, 3.402, 9.324], [1.538, 8.068, 5.83], [9.853, 0.628, 8.099], [2.889, 5.972, 6.159], [6.051, 10.086, 5.977], [3.414, 8.952, 12.362], [0.722, 1.879, 9.822], [4.785, 4.361, 5.254], [3.491, 7.445, 19.773], [1.762, 4.402, 9.758], [4.93, 2.575, 10.808], [0.188, 0.374, 9.439], [9.567, 6.902, 5.61], [9.698, 4.097, 9.945], [8.161, 10.092, 11.142], [2.066, 8.44, 9.61], [9.976, 4.324, 5.579], [4.895, 9.647, 8.299], [7.15, 6.618, 8.212], [6.222, 2.207, 5.417], [7.929, 8.57, 11.706], [3.715, 5.549, 11.192], [7.487, 4.775, 5.145], [0.604, 3.731, 7.703], [3.409, 4.463, 6.137], [5.507, 8.925, 6.98], [6.265, 3.812, 5.703], [1.134, 3.783, 13.683], [4.056, 7.544, 12.85], [0.049, 7.833, 8.0], [0.613, 7.586, 15.153], [2.859, 7.511, 6.599], [1.443, 9.911, 9.25], [9.984, 9.557, 5.999], [7.745, 2.314, 14.233], [9.77, 0.587, 6.492], [9.053, 3.503, 21.363], [2.06, 8.754, 21.37], [7.303, 10.168, 21.848], [3.803, 1.108, 23.377], [3.87, 4.499, 17.018], [6.995, 9.026, 16.479], [0.322, 3.711, 17.599], [5.555, 2.255, 22.951], [4.144, 4.989, 19.673], [5.511, 10.104, 17.467], [3.808, 8.799, 23.328], [3.545, 2.596, 16.013], [2.294, 7.89, 17.638], [2.056, 6.032, 21.56], [7.306, 6.359, 23.372], [8.185, 4.787, 14.575], [7.305, 4.918, 21.847], [2.056, 3.504, 21.366], [8.022, 7.248, 16.095], [5.558, 3.501, 21.364], [3.804, 10.167, 21.851], [9.022, 4.487, 17.305], [9.055, 8.752, 21.366], [7.704, 3.357, 15.93], [0.306, 6.358, 23.374], [5.554, 0.78, 21.562], [7.305, 1.109, 23.373], [5.419, 8.265, 15.535], [8.064, 6.153, 17.875], [3.423, 2.95, 11.258], [9.054, 2.256, 22.948], [3.806, 3.55, 23.322], [1.106, 7.423, 10.416], [2.057, 7.503, 22.952], [2.055, 0.782, 21.562], [0.304, 1.11, 23.375], [3.807, 6.357, 23.373], [0.304, 9.748, 19.681], [3.816, 0.735, 15.419], [2.065, 0.024, 17.847], [0.305, 10.169, 21.851], [3.805, 4.918, 21.846], [8.92, 8.923, 19.244], [7.06, 7.959, 18.561], [5.69, 0.797, 18.992], [5.476, 3.992, 18.359], [1.749, 2.443, 16.955], [7.516, 10.249, 15.093], [9.533, 2.059, 16.291], [5.556, 7.504, 22.948], [2.055, 2.255, 22.95], [0.304, 8.8, 23.326], [5.432, 7.063, 19.582], [3.809, 10.355, 19.779], [2.47, 3.324, 14.47], [9.055, 0.779, 21.56], [2.239, 9.061, 19.241], [5.553, 8.752, 21.363], [10.652, 0.63, 17.305], [10.64, 2.019, 18.811], [5.556, 6.03, 21.558], [1.503, 4.42, 19.039], [7.303, 8.801, 23.323], [7.296, 10.252, 19.773], [7.305, 3.552, 23.324], [6.856, 5.401, 19.46], [0.302, 3.551, 23.321], [0.305, 4.919, 21.848], [9.056, 7.504, 22.951], [9.056, 6.031, 21.56], [6.581, 4.91, 16.872], [2.865, 5.929, 18.22], [5.609, 2.832, 15.711], [10.262, 6.273, 9.403], [9.836, 9.036, 13.568], [6.738, 2.411, 18.39], [9.315, 0.78, 14.205], [5.974, 2.568, 12.018], [0.609, 5.227, 14.42], [5.767, 0.95, 13.878], [2.259, 2.155, 19.397], [3.172, 8.829, 10.76], [2.096, 9.065, 13.426], [5.118, 6.007, 15.497], [8.134, 3.604, 12.395], [9.54, 7.104, 18.792], [3.022, 6.613, 15.281], [9.103, 6.719, 14.213], [9.059, 9.85, 17.478], [4.208, 2.269, 18.42], [3.566, 9.272, 16.197], [4.822, 6.694, 17.756]]}, "run_times": ["melt and quench of 2 cells with the learned potential PET-MAD, 64 runs (164 atoms): 2,254 to 5,238 s each on 4 vCPUs (AMD EPYC, Intel Xeon).", "r²SCAN relaxation, 128 runs (164 atoms): 128 to 759 s each on 16 vCPUs (AMD EPYC, Intel Xeon).", "HSE06 single point, 4 runs (164 atoms): 476 to 512 s each on 16 vCPUs (AMD EPYC)."]}